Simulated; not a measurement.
{"pair": "F–Co", "atomic_numbers": [9, 27], "series": ["Short-range repulsion between F and another atom", "Short-range repulsion between Co and another atom"], "about": "The energy of two neutral atoms as they're pushed together, over that of the separate atoms in the same method. It sets how an ion scatters and slows in plasma etching, sputtering and implantation. Each value is that of the lowest electronic state found with the nuclei at rest. A real collision can be too fast to stay in that state, and can eject electrons, and in a solid the neighbours change the last few eV.", "method": "All-electron calculations in PySCF, spin-unrestricted, with scalar relativity (spin-free X2C), Gaussian nuclei, density fitting and no spin–orbit coupling. The basis is Dyall's uncontracted all-electron triple-zeta one, to which we added even-tempered diffuse functions, and d and f functions in its gaps. It has no counterpoise correction. Of the functionals, r²SCAN is the main one, and only ωB97M-V has a term for dispersion.", "search": "At each distance r²SCAN searched the spins and the numbers of filled σ, π, δ and φ orbitals, in the like double-zeta basis, with real orbitals and the symmetry C2v. It moved one electron at a time, tried the neighbouring distances' configurations and orbitals, and tried opposite spins on the two atoms. The other methods ranked up to twelve of its configurations within 2 eV of its lowest, in that basis. Its own lowest few and each of theirs were then run in the triple-zeta basis, where each method gives its lowest. They all start from r²SCAN's orbitals, so they can miss a state that it puts higher or lacks, as where Hartree–Fock would part the two spins further, or slide into another of the same symmetry. No solution's stability was tested, so one may be a saddle point, and too high. For each free atom, up to eight within 2 eV were run in every method. A d-block atom was also run from every high-spin filling of its s and d orbitals, and of their hybrids. Under about 100 eV, Hartree–Fock then made a like search of its own for the pair, and gives the lower of its two results. MP2 and CCSD(T) weren't run on that search's states.", "correlated_methods": "CCSD(T) is unrestricted MP2 in the triple-zeta basis, plus the difference between CCSD(T) and MP2 in the double-zeta one, without its highest empty orbitals. For the pair it's the lowest over the configurations that are lowest in r²SCAN, ωB97M-V or MP2. A run with an amplitude over 0.6 has broken down, and isn't counted, for the pair or for an atom. CCSD(T) also needs the same Hartree–Fock determinant in both bases. So under 100 eV it isn't given where a jump in the difference between their MP2 correlation energies suggests otherwise, as at about 0.2% of points. MP2 and CCSD(T) correlate all 36 electrons.", "formulas": "ZBL, Kr–C and Molière aren't calculations of this pair. They're the general screened Coulomb formulas that simulators of sputtering and implantation use, with the last two on Firsov's screening length, as in SDTrimSP's manual (Mutzke et al., report IPP 2019-02).", "numerical_checks": "A sample of 89 pairs was searched again, about twice as widely. Atoms with open d shells are the hardest to search, and there is one such atom in 39 of those pairs, and two in 14. Of the sample's 1845 distances, the second search was over 0.05 eV lower at 5 (at worst by 0.08 eV, for Mg–La at 2.2 Å, or 4% of its energy of 2.11 eV), and the first at 4 (at worst by 0.12 eV, for Br–Zr at 2 Å, or 7.1% of its energy of -1.67 eV). At 24 test geometries of 12 pairs, a much finer grid, exact integrals on the same density, and dropping fewer nearly dependent functions each moved r²SCAN's repulsion by at most 0.004 eV, and at most 0.7%.", "lab_check": "This sort of pair hasn't been checked against measurements, which we have only for pairs of noble gases. Pairs of noble gases missed our check against 26 curves of 14 pairs, which were fitted to the scattering of fast beams between 1954 and 1974, and mostly come from one review (Leonas, Sov. Phys. Usp. 15, 266 (1973)). At the middles of those curves, from 0.4 to 78 eV, r²SCAN's closest approach is off by a mean 5.4% (the mark was 5%, the signed mean is +3.7% and the worst 13%), CCSD(T)'s by 5.4% and the ZBL formula's by 9.7%. In its changes between pairs, of a mean 0.61 Å, r²SCAN is off by 21% (the mark was a third), with the right sign in 219 of the 222 over 0.1 Å.", "doubts": ["CCSD(T) puts the free Co atom's configuration that is lowest in r²SCAN 0.6 eV over another. So the two methods' curves end in unlike atoms, and r²SCAN's last few eV are less sure, as are the formulas' errors against them.", "Some of these results are doubtful; see the notes after them."], "free_atoms_in_r²SCAN": {"F": {"spin": 1, "highest_filled_level_eV": -10.77}, "Co": {"spin": 3, "highest_filled_level_eV": -4.22}}, "energies_eV": [{"distance_Å": 0.125, "r²SCAN": 11665.5, "LDA": 11654.4, "PBE0": 11664.6, "ωB97M-V": 11667.8, "Hartree–Fock": 11671.4, "MP2": 11666.9, "CCSD(T)": 11666.9, "ZBL": 11563.0, "Kr–C": 11774.1, "Molière": 11270.0}, {"distance_Å": 0.15, "r²SCAN": 8420.0, "LDA": 8409.9, "PBE0": 8419.2, "ωB97M-V": 8422.4, "Hartree–Fock": 8424.5, "MP2": 8421.3, "CCSD(T)": 8421.2, "ZBL": 8398.8, "Kr–C": 8571.8, "Molière": 8217.4}, {"distance_Å": 0.2, "r²SCAN": 4771.8, "LDA": 4763.5, "PBE0": 4771.0, "ωB97M-V": 4773.5, "Hartree–Fock": 4773.5, "MP2": 4771.5, "CCSD(T)": 4771.4, "ZBL": 4868.2, "Kr–C": 5018.0, "Molière": 4837.6}, {"distance_Å": 0.25, "r²SCAN": 2964.8, "LDA": 2956.9, "PBE0": 2963.9, "ωB97M-V": 2965.9, "Hartree–Fock": 2966.1, "MP2": 2963.9, "CCSD(T)": 2963.8, "ZBL": 3062.3, "Kr–C": 3201.8, "Molière": 3125.4}, {"distance_Å": 0.3, "r²SCAN": 1982.5, "LDA": 1975.2, "PBE0": 1981.6, "ωB97M-V": 1983.7, "Hartree–Fock": 1984.3, "MP2": 1982.1, "CCSD(T)": 1982.0, "ZBL": 2034.6, "Kr–C": 2160.0, "Molière": 2151.9}, {"distance_Å": 0.35, "r²SCAN": 1384.2, "LDA": 1377.5, "PBE0": 1383.7, "ωB97M-V": 1385.8, "Hartree–Fock": 1387.7, "MP2": 1385.1, "CCSD(T)": 1385.0, "ZBL": 1407.4, "Kr–C": 1515.5, "Molière": 1550.7}, {"distance_Å": 0.4, "r²SCAN": 951.6, "LDA": 946.0, "PBE0": 951.0, "ωB97M-V": 952.7, "Hartree–Fock": 954.0, "MP2": 951.6, "CCSD(T)": 951.9, "ZBL": 1004.7, "Kr–C": 1094.9, "Molière": 1155.6}, {"distance_Å": 0.45, "r²SCAN": 658.6, "LDA": 654.0, "PBE0": 658.1, "ωB97M-V": 659.6, "Hartree–Fock": 660.4, "MP2": 658.4, "CCSD(T)": 658.7, "ZBL": 735.6, "Kr–C": 809.5, "Molière": 883.0}, {"distance_Å": 0.5, "r²SCAN": 464.0, "LDA": 460.0, "PBE0": 463.7, "ωB97M-V": 464.9, "Hartree–Fock": 465.9, "MP2": 463.7, "CCSD(T)": 464.1, "ZBL": 550.1, "Kr–C": 609.9, "Molière": 687.6}, {"distance_Å": 0.6, "r²SCAN": 244.7, "LDA": 241.1, "PBE0": 244.6, "ωB97M-V": 245.4, "Hartree–Fock": 247.7, "MP2": 244.4, "CCSD(T)": 245.2, "ZBL": 323.4, "Kr–C": 362.4, "Molière": 434.3}, {"distance_Å": 0.7, "r²SCAN": 138.9, "LDA": 135.5, "PBE0": 138.9, "ωB97M-V": 139.6, "Hartree–Fock": 143.4, "MP2": 138.4, "CCSD(T)": 139.7, "ZBL": 200.1, "Kr–C": 225.9, "Molière": 284.7}, {"distance_Å": 0.8, "r²SCAN": 82.34, "LDA": 79.09, "PBE0": 82.49, "ωB97M-V": 83.08, "Hartree–Fock": 87.67, "MP2": 82.12, "CCSD(T)": 83.25, "ZBL": 128.7, "Kr–C": 146.2, "Molière": 191.4}, {"distance_Å": 0.9, "r²SCAN": 48.52, "LDA": 45.49, "PBE0": 48.8, "ωB97M-V": 49.34, "Hartree–Fock": 54.26, "MP2": 48.69, "CCSD(T)": 49.52, "ZBL": 85.19, "Kr–C": 97.45, "Molière": 130.9}, {"distance_Å": 1.0, "r²SCAN": 27.1, "LDA": 24.33, "PBE0": 27.5, "ωB97M-V": 27.98, "Hartree–Fock": 33.0, "MP2": 27.38, "CCSD(T)": 28.1, "ZBL": 57.76, "Kr–C": 66.49, "Molière": 90.74}, {"distance_Å": 1.1, "r²SCAN": 13.64, "LDA": 11.12, "PBE0": 14.11, "ωB97M-V": 14.52, "Hartree–Fock": 19.44, "MP2": 14.09, "CCSD(T)": 14.56, "ZBL": 39.94, "Kr–C": 46.23, "Molière": 63.57}, {"distance_Å": 1.2, "r²SCAN": 5.467, "LDA": 3.174, "PBE0": 5.954, "ωB97M-V": 6.286, "Hartree–Fock": 10.67, "MP2": 5.72, "CCSD(T)": 6.289, "ZBL": 28.08, "Kr–C": 32.63, "Molière": 44.91}, {"distance_Å": 1.3, "r²SCAN": 0.687, "LDA": -1.407, "PBE0": 1.15, "ωB97M-V": 1.406, "Hartree–Fock": 4.915, "MP2": 0.641, "CCSD(T)": 1.355, "ZBL": 20.04, "Kr–C": 23.31, "Molière": 31.95}, {"distance_Å": 1.4, "r²SCAN": -2.023, "LDA": -3.902, "PBE0": -1.581, "ωB97M-V": -1.399, "Hartree–Fock": 1.205, "MP2": -2.274, "CCSD(T)": -1.465, "ZBL": 14.49, "Kr–C": 16.82, "Molière": 22.87}, {"distance_Å": 1.5, "r²SCAN": -3.586, "LDA": -5.137, "PBE0": -3.065, "ωB97M-V": -3.054, "Hartree–Fock": -1.035, "MP2": -3.713, "CCSD(T)": -2.907, "ZBL": 10.61, "Kr–C": 12.23, "Molière": 16.45}], "closest_approach": {"about": "The turning point of a head-on collision with that energy in the centre-of-mass frame, by interpolating each method's energies.", "values": [{"energy_eV": 1, "distance_Å": {"r²SCAN": 1.291, "LDA": 1.24, "PBE0": 1.304, "ωB97M-V": 1.312, "Hartree–Fock": 1.407, "MP2": 1.291, "CCSD(T)": 1.31, "ZBL": 2.392, "Kr–C": 2.344, "Molière": 2.396}, "formulas'_errors_in_%_of_r²SCAN's_distance": {"ZBL": 85.2, "Kr–C": 81.5, "Molière": 85.5}, "of_the_methods_but_Hartree–Fock": {"spread_in_%_of_r²SCAN's_distance": 5.5, "against_ZBL": "all stop the atoms closer together"}}, {"energy_eV": 3, "distance_Å": {"r²SCAN": 1.245, "LDA": 1.203, "PBE0": 1.255, "ωB97M-V": 1.261, "Hartree–Fock": 1.346, "MP2": 1.247, "CCSD(T)": 1.26, "ZBL": 1.946, "Kr–C": 1.964, "Molière": 2.036}, "formulas'_errors_in_%_of_r²SCAN's_distance": {"ZBL": 56.3, "Kr–C": 57.8, "Molière": 63.6}, "of_the_methods_but_Hartree–Fock": {"spread_in_%_of_r²SCAN's_distance": 4.7, "against_ZBL": "all stop the atoms closer together"}}, {"energy_eV": 10, "distance_Å": {"r²SCAN": 1.138, "LDA": 1.111, "PBE0": 1.144, "ωB97M-V": 1.149, "Hartree–Fock": 1.21, "MP2": 1.143, "CCSD(T)": 1.149, "ZBL": 1.519, "Kr–C": 1.564, "Molière": 1.654}, "formulas'_errors_in_%_of_r²SCAN's_distance": {"ZBL": 33.5, "Kr–C": 37.4, "Molière": 45.3}, "of_the_methods_but_Hartree–Fock": {"spread_in_%_of_r²SCAN's_distance": 3.3, "against_ZBL": "all stop the atoms closer together"}}, {"energy_eV": 30, "distance_Å": {"r²SCAN": 0.983, "LDA": 0.968, "PBE0": 0.986, "ωB97M-V": 0.988, "Hartree–Fock": 1.019, "MP2": 0.985, "CCSD(T)": 0.989, "ZBL": 1.181, "Kr–C": 1.225, "Molière": 1.319}, "formulas'_errors_in_%_of_r²SCAN's_distance": {"ZBL": 20.1, "Kr–C": 24.5, "Molière": 34.1}, "of_the_methods_but_Hartree–Fock": {"spread_in_%_of_r²SCAN's_distance": 2.1, "against_ZBL": "all stop the atoms closer together"}}, {"energy_eV": 100, "distance_Å": {"r²SCAN": 0.763, "LDA": 0.756, "PBE0": 0.763, "ωB97M-V": 0.764, "Hartree–Fock": 0.773, "MP2": 0.762, "CCSD(T)": 0.764, "ZBL": 0.86, "Kr–C": 0.893, "Molière": 0.973}, "formulas'_errors_in_%_of_r²SCAN's_distance": {"ZBL": 12.8, "Kr–C": 17.2, "Molière": 27.6}, "of_the_methods_but_Hartree–Fock": {"spread_in_%_of_r²SCAN's_distance": 1.1, "against_ZBL": "all stop the atoms closer together"}}, {"energy_eV": 300, "distance_Å": {"r²SCAN": 0.567, "LDA": 0.565, "PBE0": 0.567, "ωB97M-V": 0.567, "Hartree–Fock": 0.568, "MP2": 0.567, "CCSD(T)": 0.567, "ZBL": 0.615, "Kr–C": 0.639, "Molière": 0.687}, "formulas'_errors_in_%_of_r²SCAN's_distance": {"ZBL": 8.5, "Kr–C": 12.7, "Molière": 21.3}, "of_the_methods_but_Hartree–Fock": {"spread_in_%_of_r²SCAN's_distance": 0.4, "against_ZBL": "all stop the atoms closer together"}}, {"energy_eV": 1000, "distance_Å": {"r²SCAN": 0.3933, "LDA": 0.3926, "PBE0": 0.3933, "ωB97M-V": 0.3935, "Hartree–Fock": 0.3937, "MP2": 0.3933, "CCSD(T)": 0.3934, "ZBL": 0.4007, "Kr–C": 0.4146, "Molière": 0.4264}, "formulas'_errors_in_%_of_r²SCAN's_distance": {"ZBL": 1.9, "Kr–C": 5.4, "Molière": 8.4}, "of_the_methods_but_Hartree–Fock": {"spread_in_%_of_r²SCAN's_distance": 0.2, "against_ZBL": "all stop the atoms closer together"}}, {"energy_eV": 3000, "distance_Å": {"r²SCAN": 0.2486, "LDA": 0.2483, "PBE0": 0.2486, "ωB97M-V": 0.2487, "Hartree–Fock": 0.2487, "MP2": 0.2486, "CCSD(T)": 0.2486, "ZBL": 0.2524, "Kr–C": 0.2579, "Molière": 0.2551}, "formulas'_errors_in_%_of_r²SCAN's_distance": {"ZBL": 1.5, "Kr–C": 3.7, "Molière": 2.6}, "of_the_methods_but_Hartree–Fock": {"spread_in_%_of_r²SCAN's_distance": 0.1, "against_ZBL": "all stop the atoms closer together"}}]}, "momentum_transfer_cross_section": {"about": "The classical scattering integral of 1 − cos θ over the impact area, at that energy in the centre-of-mass frame, by our own quadrature. A calculated curve counts only where it's positive, so the pair's attraction is left out. The nuclear stopping is the energy that the moving atom loses to one at rest, integrated over the impact area, and so is that area times half its loss in a head-on collision. It's for the elements' mean masses, and leaves out electronic stopping.", "values": [{"energy_eV": 100, "area_Å²": {"r²SCAN": 2.21, "LDA": 2.16, "PBE0": 2.21, "ωB97M-V": 2.22, "Hartree–Fock": 2.29, "MP2": 2.21, "CCSD(T)": 2.22, "ZBL": 2.85, "Kr–C": 3.08, "Molière": 3.64}, "formulas'_errors_in_%_of_r²SCAN's_area": {"ZBL": 29.3, "Kr–C": 39.6, "Molière": 65.0}, "nuclear_stopping": {"F on Co": {"energy_in_the_laboratory_eV": 132, "eV_Å²": {"r²SCAN": 108.0, "ZBL": 139.0}}, "Co on F": {"energy_in_the_laboratory_eV": 410, "eV_Å²": {"r²SCAN": 334.0, "ZBL": 431.0}}}}, {"energy_eV": 300, "area_Å²": {"r²SCAN": 1.26, "LDA": 1.25, "PBE0": 1.26, "ωB97M-V": 1.26, "Hartree–Fock": 1.27, "MP2": 1.26, "CCSD(T)": 1.26, "ZBL": 1.52, "Kr–C": 1.64, "Molière": 1.93}, "formulas'_errors_in_%_of_r²SCAN's_area": {"ZBL": 20.6, "Kr–C": 30.2, "Molière": 53.6}, "nuclear_stopping": {"F on Co": {"energy_in_the_laboratory_eV": 397, "eV_Å²": {"r²SCAN": 184.0, "ZBL": 222.0}}, "Co on F": {"energy_in_the_laboratory_eV": 1231, "eV_Å²": {"r²SCAN": 571.0, "ZBL": 689.0}}}}, {"energy_eV": 1000, "area_Å²": {"r²SCAN": 0.624, "LDA": 0.622, "PBE0": 0.624, "ωB97M-V": 0.624, "Hartree–Fock": 0.624, "MP2": 0.624, "CCSD(T)": 0.624, "ZBL": 0.681, "Kr–C": 0.733, "Molière": 0.812}, "formulas'_errors_in_%_of_r²SCAN's_area": {"ZBL": 9.1, "Kr–C": 17.4, "Molière": 30.1}, "nuclear_stopping": {"F on Co": {"energy_in_the_laboratory_eV": 1322, "eV_Å²": {"r²SCAN": 304.0, "ZBL": 332.0}}, "Co on F": {"energy_in_the_laboratory_eV": 4102, "eV_Å²": {"r²SCAN": 944.0, "ZBL": 1030.0}}}}, {"energy_eV": 3000, "area_Å²": {"r²SCAN": 0.283, "LDA": 0.283, "PBE0": 0.283, "ωB97M-V": 0.284, "Hartree–Fock": 0.283, "MP2": 0.283, "CCSD(T)": 0.283, "ZBL": 0.29, "Kr–C": 0.307, "Molière": 0.313}, "formulas'_errors_in_%_of_r²SCAN's_area": {"ZBL": 2.4, "Kr–C": 8.4, "Molière": 10.5}, "nuclear_stopping": {"F on Co": {"energy_in_the_laboratory_eV": 3967, "eV_Å²": {"r²SCAN": 415.0, "ZBL": 424.0}}, "Co on F": {"energy_in_the_laboratory_eV": 12306, "eV_Å²": {"r²SCAN": 1290.0, "ZBL": 1320.0}}}}]}, "electronic_states": {"about": "In r²SCAN. The screening is the energy as a share of the bare nuclei's repulsion. The spin is the excess of electrons with one spin over those with the other, or 2S. Where S² is well over S(S + 1), the determinant mixes several spin states, and its spin needn't be the true ground state's. Other methods' spins are given where their lowest configuration's differs. A dipole is positive if the second atom's end is. The next configuration's energy is over the lowest's, and is given only where one that was run lies within 1 eV. It has to differ in its numbers of σ, π, δ or φ electrons, or of doubly filled orbitals.", "values": [{"distance_Å": 0.125, "screening": 0.417, "electrons": "16 σ, 16 π, 4 δ", "spin": 0, "S²": 0.0, "highest_filled_level_eV": -7.8, "dipole_D": -0.19, "starts_tried": 6}, {"distance_Å": 0.15, "screening": 0.361, "electrons": "17 σ, 15 π, 4 δ", "spin": 2, "S²": 2.01, "highest_filled_level_eV": -6.31, "dipole_D": -0.4, "starts_tried": 10}, {"distance_Å": 0.2, "screening": 0.273, "electrons": "17 σ, 15 π, 4 δ", "spin": 2, "S²": 2.01, "highest_filled_level_eV": -6.19, "dipole_D": 0.07, "spin_in_other_methods": {"ωB97M-V": 0}, "next_configuration_eV": 0.43, "starts_tried": 10}, {"distance_Å": 0.25, "screening": 0.212, "electrons": "16 σ, 16 π, 4 δ", "spin": 0, "S²": 0.0, "highest_filled_level_eV": -6.28, "dipole_D": 2.47, "next_configuration_eV": 0.91, "starts_tried": 7}, {"distance_Å": 0.3, "screening": 0.17, "electrons": "16 σ, 16 π, 4 δ", "spin": 0, "S²": 0.0, "highest_filled_level_eV": -6.6, "dipole_D": 1.87, "starts_tried": 8}, {"distance_Å": 0.35, "screening": 0.138, "electrons": "17 σ, 15 π, 4 δ", "spin": 2, "S²": 2.04, "highest_filled_level_eV": -5.19, "dipole_D": 1.24, "spin_in_other_methods": {"Hartree–Fock": 0, "MP2": 0, "CCSD(T)": 0}, "next_configuration_eV": 0.65, "starts_tried": 14}, {"distance_Å": 0.4, "screening": 0.109, "electrons": "18 σ, 14 π, 4 δ", "spin": 2, "S²": 2.09, "highest_filled_level_eV": -5.9, "dipole_D": -0.32, "starts_tried": 12}, {"distance_Å": 0.45, "screening": 0.0847, "electrons": "18 σ, 14 π, 4 δ", "spin": 2, "S²": 2.08, "highest_filled_level_eV": -5.62, "dipole_D": -0.96, "starts_tried": 11}, {"distance_Å": 0.5, "screening": 0.0663, "electrons": "18 σ, 14 π, 4 δ", "spin": 2, "S²": 2.07, "highest_filled_level_eV": -5.43, "dipole_D": -1.52, "next_configuration_eV": 0.81, "starts_tried": 11}, {"distance_Å": 0.6, "screening": 0.042, "electrons": "18 σ, 14 π, 4 δ", "spin": 2, "S²": 2.04, "highest_filled_level_eV": -5.07, "dipole_D": -2.47, "next_configuration_eV": 0.26, "starts_tried": 13}, {"distance_Å": 0.7, "screening": 0.0278, "electrons": "18 σ, 14 π, 4 δ", "spin": 2, "S²": 2.02, "highest_filled_level_eV": -4.74, "dipole_D": -3.11, "next_configuration_eV": 0.01, "starts_tried": 12}, {"distance_Å": 0.8, "screening": 0.0188, "electrons": "18 σ, 14 π, 4 δ", "spin": 2, "S²": 2.01, "highest_filled_level_eV": -4.56, "dipole_D": -3.26, "spin_in_other_methods": {"MP2": 0}, "next_configuration_eV": 0.25, "starts_tried": 11}, {"distance_Å": 0.9, "screening": 0.0125, "electrons": "18 σ, 14 π, 4 δ", "spin": 2, "S²": 2.0, "highest_filled_level_eV": -4.59, "dipole_D": -2.73, "next_configuration_eV": 0.71, "starts_tried": 10}, {"distance_Å": 1.0, "screening": 0.00774, "electrons": "18 σ, 14 π, 4 δ", "spin": 2, "S²": 2.01, "highest_filled_level_eV": -4.73, "dipole_D": -1.76, "next_configuration_eV": 0.99, "starts_tried": 12}, {"distance_Å": 1.1, "screening": 0.00429, "electrons": "18 σ, 14 π, 4 δ", "spin": 2, "S²": 2.01, "highest_filled_level_eV": -4.88, "dipole_D": -0.65, "next_configuration_eV": 0.94, "starts_tried": 15}, {"distance_Å": 1.2, "screening": 0.00187, "electrons": "18 σ, 14 π, 4 δ", "spin": 2, "S²": 2.01, "highest_filled_level_eV": -4.96, "dipole_D": 0.43, "next_configuration_eV": 0.57, "starts_tried": 16}, {"distance_Å": 1.3, "screening": 0.000255, "electrons": "18 σ, 14 π, 4 δ", "spin": 2, "S²": 2.01, "highest_filled_level_eV": -4.58, "dipole_D": 1.43, "spin_in_other_methods": {"Hartree–Fock": 4}, "next_configuration_eV": 0.22, "starts_tried": 20}, {"distance_Å": 1.4, "screening": -0.000809, "electrons": "18 σ, 15 π, 3 δ", "spin": 2, "S²": 2.01, "highest_filled_level_eV": -4.67, "dipole_D": 2.11, "spin_in_other_methods": {"Hartree–Fock": 4}, "next_configuration_eV": 0.04, "starts_tried": 21}, {"distance_Å": 1.5, "screening": -0.00154, "electrons": "18 σ, 15 π, 3 δ", "spin": 2, "S²": 2.07, "highest_filled_level_eV": -4.76, "dipole_D": 2.75, "spin_in_other_methods": {"Hartree–Fock": 4}, "next_configuration_eV": 0.21, "starts_tried": 26}]}, "convergence_with_the_basis": [{"distance_Å": 0.25, "r²SCAN_eV": {"double_zeta": 2999.9, "triple_zeta": 2964.8, "quadruple_zeta": 2963.5}, "triple_over_quadruple_in_%": 0.0}, {"distance_Å": 0.6, "r²SCAN_eV": {"double_zeta": 250.6, "triple_zeta": 244.7, "quadruple_zeta": 244.1}, "triple_over_quadruple_in_%": 0.2}, {"distance_Å": 1.0, "r²SCAN_eV": {"double_zeta": 27.61, "triple_zeta": 27.1, "quadruple_zeta": 27.09}, "triple_over_quadruple_in_%": 0.0}, {"distance_Å": 1.2, "r²SCAN_eV": {"double_zeta": 5.644, "triple_zeta": 5.467, "quadruple_zeta": 5.473}, "triple_over_quadruple_in_%": -0.1}], "against_VASP": {"about": "How close VASP's PAW files can come. These are other runs than those above: r²SCAN without spin and with Fermi smearing of 0.3 eV, for the pair and its atoms, so that both codes treat spin and occupations alike. The values are free energies. VASP had its PBE-made files, a cubic box of 11 Å and the stated cutoff. Its error is against PySCF with all electrons, and includes those of its frozen cores, its overlapping spheres, its cutoff and its box, and that of PySCF's basis. The box's reached 3.5% in tests with Cs, at 3 eV. VASP's error is given as a percentage only where the all-electron repulsion is over 3 eV. A null is a run that didn't converge or finish, as VASP's may not where its spheres overlap far.", "values": [{"distance_Å": 0.7, "all_electrons_eV": 136.7, "VASP_eV": {"F and Co at 400 eV": 141.5, "F and Co_pv at 400 eV": 220.8, "F_h_GW and Co_sv_GW at 900 eV": 170.5}, "error_in_%": {"F and Co at 400 eV": 3.5, "F and Co_pv at 400 eV": 61.5, "F_h_GW and Co_sv_GW at 900 eV": 24.7}}, {"distance_Å": 0.8, "all_electrons_eV": 80.28, "VASP_eV": {"F and Co at 400 eV": 86.36, "F and Co_pv at 400 eV": 123.0, "F_h_GW and Co_sv_GW at 900 eV": 92.5}, "error_in_%": {"F and Co at 400 eV": 7.6, "F and Co_pv at 400 eV": 53.2, "F_h_GW and Co_sv_GW at 900 eV": 15.2}}, {"distance_Å": 0.9, "all_electrons_eV": 46.77, "VASP_eV": {"F and Co at 400 eV": 50.51, "F and Co_pv at 400 eV": 65.9, "F_h_GW and Co_sv_GW at 900 eV": 51.11}, "error_in_%": {"F and Co at 400 eV": 8.0, "F and Co_pv at 400 eV": 40.9, "F_h_GW and Co_sv_GW at 900 eV": 9.3}}, {"distance_Å": 1.0, "all_electrons_eV": 25.58, "VASP_eV": {"F and Co at 400 eV": 27.24, "F and Co_pv at 400 eV": 33.1, "F_h_GW and Co_sv_GW at 900 eV": 27.14}, "error_in_%": {"F and Co at 400 eV": 6.5, "F and Co_pv at 400 eV": 29.4, "F_h_GW and Co_sv_GW at 900 eV": 6.1}}, {"distance_Å": 1.1, "all_electrons_eV": 12.25, "VASP_eV": {"F and Co at 400 eV": 12.91, "F and Co_pv at 400 eV": 15.08, "F_h_GW and Co_sv_GW at 900 eV": 12.7}, "error_in_%": {"F and Co at 400 eV": 5.4, "F and Co_pv at 400 eV": 23.1, "F_h_GW and Co_sv_GW at 900 eV": 3.7}}, {"distance_Å": 1.2, "all_electrons_eV": 4.112, "VASP_eV": {"F and Co at 400 eV": 4.442, "F and Co_pv at 400 eV": 5.362, "F_h_GW and Co_sv_GW at 900 eV": 4.247}, "error_in_%": {"F and Co at 400 eV": 8.0, "F and Co_pv at 400 eV": 30.4, "F_h_GW and Co_sv_GW at 900 eV": 3.3}}, {"distance_Å": 1.3, "all_electrons_eV": -0.694, "VASP_eV": {"F and Co at 400 eV": -0.453, "F and Co_pv at 400 eV": 0.018, "F_h_GW and Co_sv_GW at 900 eV": -0.618}}, {"distance_Å": 1.4, "all_electrons_eV": -3.404, "VASP_eV": {"F and Co at 400 eV": -3.218, "F and Co_pv at 400 eV": -2.969, "F_h_GW and Co_sv_GW at 900 eV": -3.349}}, {"distance_Å": 1.5, "all_electrons_eV": -4.822, "VASP_eV": {"F and Co at 400 eV": -4.693, "F and Co_pv at 400 eV": -4.571, "F_h_GW and Co_sv_GW at 900 eV": -4.78}}, {"distance_Å": 1.6, "all_electrons_eV": -5.458, "VASP_eV": {"F and Co at 400 eV": -5.368, "F and Co_pv at 400 eV": -5.323, "F_h_GW and Co_sv_GW at 900 eV": -5.427}}, {"distance_Å": 1.8, "all_electrons_eV": -5.541, "VASP_eV": {"F and Co at 400 eV": -5.484, "F and Co_pv at 400 eV": -5.487, "F_h_GW and Co_sv_GW at 900 eV": -5.519}}, {"distance_Å": 2.0, "all_electrons_eV": -4.998, "VASP_eV": {"F and Co at 400 eV": -4.957, "F and Co_pv at 400 eV": -4.967, "F_h_GW and Co_sv_GW at 900 eV": -4.978}}]}, "notes_on_the_results": {"doubts": ["At 1.5 Å a coupled-cluster amplitude is over 0.25, so one determinant describes the pair poorly, and MP2 and CCSD(T) are less sure there."]}, "run_times": ["a free atom's levels in PySCF, in r²SCAN and then Hartree–Fock, to choose its frozen core, 2 runs (1 atoms): 3 to 7 s each on 16 vCPUs (AMD EPYC).", "all-electron runs of a free atom in PySCF: a search of its configurations in r²SCAN, and then LDA, PBE0, ωB97M-V, Hartree–Fock, MP2 and CCSD(T), 2 runs (1 atoms): 5 to 323 s each on 16 vCPUs (AMD EPYC).", "all-electron runs of the pair at each distance in PySCF: a search of its configurations in r²SCAN, and then LDA, PBE0, ωB97M-V, Hartree–Fock, MP2 and CCSD(T) (2 atoms): 3,812 s on 16 vCPUs (AMD EPYC).", "a search of the pair's configurations, in all-electron Hartree–Fock in PySCF (2 atoms): 345 s on 16 vCPUs (AMD EPYC).", "all-electron runs of a free atom in PySCF, from each high-spin filling of its s and d orbitals: r²SCAN, LDA, PBE0, ωB97M-V, Hartree–Fock, MP2 and CCSD(T) (1 atoms): 231 s on 16 vCPUs (AMD EPYC).", "all-electron r²SCAN single points without spin in PySCF, of the pair and its atoms (2 atoms): 70 s on 16 vCPUs (AMD EPYC)."]}